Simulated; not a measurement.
{"property": "XPS core-level shifts at a defect", "host": "zinc-blende GaAs", "formula": "GaAs", "space_group": "F-43m", "defect": "Ga on a site of As next to a vacancy of As", "symbol": "Ga_As–v_As(+1)", "charge": 1, "series": ["Core-level shifts of the host's atoms around native defects in zinc-blende GaAs"], "method": "Every value is calculated by DFT, and not measured, in the plane-wave PAW program VASP 6.6.1. The cell has 216 sites, on a lattice from r²SCAN in our DFT code, with one mean-value k-point, a cutoff of 410 eV, a finer grid for the density than usual and the PAW files As_GW and Ga_GW. The Ga that gets a hole has Ga_d_GW instead, whose d shell is in the valence, both with the hole and without, but not in the relaxation or the table of atoms. The start is the lowest state of this charge in an earlier search of many sites, shapes and spins, in r²SCAN and HSE06. Its relaxation is in the meta-GGA r²SCAN, as a closed shell. That state's bonds, charges and core levels are used to choose at most three atoms, within 5.5 Å of the defect. On that structure, r²SCAN, the screened hybrid HSE06 and the GGA PBEsol give each one's binding energy as the difference of two total energies (ΔSCF), without and with a whole core hole. Its electron leaves the cell, the valence electrons relax, and the atoms and the other core electrons are held. The hole has no spin, and there is no spin–orbit coupling. Such an energy holds a constant of the PAW file, so only its shift is given, from a reference in the same supercell. Our own code aligns each cell with the perfect one by its far atoms' core levels, and takes out the potential of a charged defect's images, as Kumagai and Oba's point charges (Phys. Rev. B 89, 195205) in the crystal's calculated static permittivity. Bader charges are from critic2, with the smooth valence density summed in the whole density's basins, so they can differ from all-electron ones. The warm-ups start from neutral atoms' density, which in a charged cell draws a harmless warning from VASP's mixer (BRMIX).", "definitions": "A positive shift is to a higher binding energy. It's that between two peaks of one sample, with one Fermi level, in the limit of few defects. A defect that moves the Fermi level also moves all the peaks together, which isn't counted. A charged defect's own potential is counted, with no screening by free carriers or by a nearby defect of the other sign. The initial-state part is from the Kohn–Sham core level in the ground state, and the screening part is the rest, which is negative where the electrons screen the hole better than at the reference. The final state is the one that an SCF with a closed shell reached, and there are no satellites, widths or intensities. Few atoms lie beside a dilute defect, so a shift doesn't show that its peak could be seen. A small v is a vacancy.", "lab_check": "This method missed its lab check, whose mark was a mean miss of 25%. On 36 shifts of a host's atom with one or two known bonds changed, r²SCAN's mean miss was 0.63 eV, or 56% of the measured shifts' mean size (59% in HSE06 and 52% in PBEsol). Of the 34 that were measured at 0.3 eV or more, it gave 33 the right sign and 1 almost no shift, but it gave the smaller shift of Si–H in silicon the wrong sign. All are lines of O, C, Si, Ge or As, so no metal's line was checked, and none was measured at a lone defect in a bulk crystal. They are of the same bond at a surface, at an interface or in a film, where its strain, screening and charge differ. Our shift was too large in 13 of the 14 where our defect was charged (mostly O–H), and too small in 15 of the 22 where it was neutral. On 6 shifts between two forms of a guest, mostly in heavily doped or implanted samples, r²SCAN's mean miss was 2.55 eV (89%), with every sign right. Most of that miss is from two shifts in SiO₂ between forms of opposite charge, which it made about 2.5 times too large.", "known_error": "In our tests in r²SCAN, a cell about twice as large moved 35 shifts at 16 charged defects by a mean 0.02 eV (1.5% of their mean size) and at most 0.08, and 12 shifts at 6 neutral ones by a mean 0.04 eV (6%) and at most 0.15, at a deep defect in silicon. A cutoff of 600 eV with harder PAW files for the light elements moved 20 shifts by a mean 0.01 eV (0.7%). Like atoms' core levels in the perfect cells differ by up to 0.04 eV, and mostly by under 0.01, so a shift of under 0.1 eV means little. Searching 61 defects again, with three times the random moves, found a lower state at 7 of their 183 stable charges (4%).", "notes": ["With one k-point, atoms that should be alike beside a deep defect in silicon can differ in their places and shifts, and the most shifted of them is the one given. This host's narrow gap probably gives it the same error.", "This PAW file for As freezes the shallow 3d shell that holds the hole, which can put its shifts off, above all beside O or F. "], "lines": [{"line": "Ga 2p", "atom": "Ga1", "which": "part of the defect itself, on no site of Ga's own or sharing one", "neighbours_in_r²SCAN": "3 Ga at 2.42 to 2.48 Å", "Bader_charge_in_r²SCAN_e": 0.09, "against": "the line of Ga in the perfect crystal", "note": "With the hole the far atoms feel only part of the charge that they do of a hole in the perfect crystal (72% in r²SCAN and 67% in PBEsol). So some charge may have fallen towards that hole, or another final state may lie close by, and this shift is less sure.", "shift_eV": {"r²SCAN": -0.4, "HSE06": -0.34, "PBEsol": -0.36}, "agreement_between_methods": "The three methods agree on the sign. They span 0.06 eV, or 16% of their mean size.", "parts_in_r²SCAN_eV": {"initial_state": -0.2, "screening": -0.2}, "alignment_and_images_included_in_r²SCAN_eV": 0.11, "reference_sites_in_r²SCAN": [{"neighbours": "4 As at 2.45 Å", "Bader_charge_e": 0.67}], "shift_in_r²SCAN_in_a_cell_of_440_sites_eV": -0.4}, {"line": "As 3d", "atom": "As19", "which": "of the As at and around the defect, the one with the largest initial-state shift, which is on or near a site of its own, 4.6 Å from the nearest part of the defect", "neighbours_in_r²SCAN": "4 Ga at 2.41 to 2.50 Å", "Bader_charge_in_r²SCAN_e": -0.65, "against": "the line of As in the perfect crystal", "shift_eV": {"r²SCAN": 0.32, "HSE06": 0.34, "PBEsol": 0.29}, "agreement_between_methods": "The three methods agree on the sign. They span 0.05 eV, or 16% of their mean size.", "parts_in_r²SCAN_eV": {"initial_state": 0.37, "screening": -0.05}, "alignment_and_images_included_in_r²SCAN_eV": 0.09, "reference_sites_in_r²SCAN": [{"neighbours": "4 Ga at 2.45 Å", "Bader_charge_e": -0.67}], "shift_in_r²SCAN_in_a_cell_of_440_sites_eV": 0.33}, {"line": "Ga 2p", "atom": "Ga10", "which": "of the Ga at and around the defect, the one with the largest initial-state shift, which is on or near a site of its own, 3.6 Å from the nearest part of the defect", "neighbours_in_r²SCAN": "3 As at 2.40 to 2.41 Å", "Bader_charge_in_r²SCAN_e": 0.59, "against": "the line of Ga in the perfect crystal", "shift_eV": {"r²SCAN": 0.53, "HSE06": 0.65, "PBEsol": 0.45}, "agreement_between_methods": "The three methods agree on the sign. They span 0.20 eV, or 37% of their mean size.", "parts_in_r²SCAN_eV": {"initial_state": 0.7, "screening": -0.17}, "alignment_and_images_included_in_r²SCAN_eV": 0.1, "reference_sites_in_r²SCAN": [{"neighbours": "4 As at 2.45 Å", "Bader_charge_e": 0.67}], "shift_in_r²SCAN_in_a_cell_of_440_sites_eV": 0.53}], "structure_in_r²SCAN": {"shape": "One Ga lies 0.86 Å from a 4-fold site of As, with 3 Ga at 2.42 to 2.48 Å. A 4-fold site of As is empty, 3.18 Å from the Ga. Of the host's other atoms, these have drawn together: Ga–Ga from 4.01 to 2.67 Å.", "largest_force_eV_per_Å": 0.02, "triplet_above_the_closed_shell_at_this_structure_and_k_point_eV": 0.87, "primitive_cell_Å": ["2.8340 -2.8341 0.0000", "-2.8340 0.0000 -2.8340", "2.8340 2.8341 0.0000"], "supercell_matrix": [[3, 6, 3], [3, 0, 3], [3, 0, -3]], "nearest_image_Å": 17}, "run_times": ["r²SCAN relaxation in VASP, with core levels and a triplet's single point (215 atoms): 1,708 s on 16 vCPUs (AMD EPYC).", "r²SCAN relaxation of the perfect cell in VASP, with core levels (216 atoms): 655 s on 16 vCPUs (AMD EPYC).", "r²SCAN single point in VASP, and its Bader charges in critic2, 2 runs (215 to 216 atoms): 976 to 997 s each on 16 vCPUs (AMD EPYC, Intel Xeon).", "r²SCAN single points without a core hole and with each, in VASP, from a semilocal warm-up, 5 runs (215 to 216 atoms): 610 to 1,392 s each on 16 vCPUs (AMD EPYC).", "HSE06 single point without a core hole, in VASP, from a semilocal warm-up, 5 runs (215 to 216 atoms): 1,531 to 2,547 s each on 16 vCPUs (AMD EPYC).", "HSE06 single point with a core hole, in VASP, from a semilocal warm-up, 5 runs (215 to 216 atoms): 1,613 to 2,286 s each on 16 vCPUs (AMD EPYC, Intel Xeon).", "PBEsol single points without a core hole and with each, in VASP, from a semilocal warm-up, 5 runs (215 to 216 atoms): 405 to 630 s each on 16 vCPUs (AMD EPYC).", "PBEsol single point without a core hole, in VASP, from a semilocal warm-up (216 atoms): 140 s on 16 vCPUs (Intel Xeon).", "r²SCAN relaxation in VASP, with core levels and a triplet's single point (439 atoms): 5,110 s on 32 vCPUs (AMD EPYC).", "r²SCAN relaxation of the perfect cell in VASP, with core levels (440 atoms): 1,976 s on 32 vCPUs (AMD EPYC).", "r²SCAN single points without a core hole and with each, in VASP, from a semilocal warm-up, 5 runs (439 to 440 atoms): 2,897 to 4,161 s each on 32 vCPUs (AMD EPYC, Intel Xeon)."]}